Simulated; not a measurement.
{"formula": "HfTi4Rh", "space_group": "C2/m", "property": "magnetic ground state among collinear orders", "method": {"name": "r²SCAN", "program": "dft", "known_error": "On metals with no moment on V to Ni or in an f shell in our tests, it told rightly whether a magnet has a net moment or is an antiferromagnet in 4 of 7, gave moments to 7 of 18 that have no magnetic order, and made weak magnets' moments several times too large. Its competing phases and elements may have used any of our builds. Put on one zero, their energies agreed within 0.13 meV per atom in nine of ten, but about one magnetic run in fifty ended in another state."}, "notes": ["The moments are spins alone, and a site's is that within a sphere whose radius is about 0.4 of its atom's shortest bond.", "A label such as Ti1 counts that element's sites, in the structure's order.", "The values with spin–orbit coupling rest on a further run, with no atom moved and the spins started along c. All the others leave it out."], "caution": "Some of these results are doubtful; see the notes after them.", "values": {"magnetic_order": "antiferromagnetic", "kind_of_order_is_decided_in_this_method": false, "net_moment_μB_per_formula_unit": 0.0, "site_moments_μB": {"Ti1": [0.27, -0.27], "Ti2": [0.3, -0.3]}, "with_spin_orbit": {"sizes_of_spin_moments_μB": {"Ti": 0.28}}, "without_it_on_the_same_k_points": {"sizes_of_spin_moments_μB": {"Ti": 0.28}}, "list_of_orders": [{"order": "the ground state's order (spins opposed in all of the Ti1–Ti1 pairs at 2.71 Å)", "energy_meV_per_magnetic_atom": -2.1}, {"order": "no moments", "energy_meV_per_magnetic_atom": 0}]}, "structure": {"cell": {"a": 9.713, "b": 4.567, "c": 5.503, "beta": 122.64}, "sites": [["Hf", "2a", 0, 0, 0], ["Ti", "4i", 0.3002, 0, 0.6581], ["Ti", "4i", 0.3436, 0, 0.1827], ["Rh", "2c", 0, 0, 0.5]], "relaxed_in": "r²SCAN", "starting_structure": "a calculated one from the Alexandria database"}, "ground_state": {"method": "r²SCAN", "program": "dft", "energy_above_hull_meV_per_atom": 35}, "notes_on_the_results": {"notes": ["By their coarse meshes of k-points, the list's energies can be several meV off.", "The magnetic order is undecided, since the lowest states are too close to rank with confidence. The values are for one of them. Spins are parallel out to 2.68 Å, and opposed in all of the Ti1–Ti1 pairs at 2.71 Å and in none of the Ti1–Ti2 pairs at 2.87 Å. The spins form alternating (110) layers, 1.4 to 2.6 Å apart. DFT often gives a metal weak moments that the real one lacks, so this one's may not be real.", "This is the lowest state found from 13 collinear starts. The list's distances and energies, per Ti, are from rougher runs with fewer k-points, on the structure relaxed from parallel spins. With the two compared states relaxed and with the full k-points, this state lies 2.7 meV per Ti below the state without moments."]}}